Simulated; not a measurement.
{"formula": "CdTe", "space_group": "F-43m", "property": "Seebeck coefficient against doping and temperature", "of": {"carriers": "holes"}, "method": {"name": "Boltzmann equation at a constant relaxation time, on r²SCAN's bands with spin–orbit coupling and without rVV10", "program": "The DFT code and BoltzTraP2 26.3.1", "known_error": "In our tests on 18 doped crystals with gaps under 1 eV in r²SCAN, it missed 76 measured coefficients by 24 μV/K in the median, and nine in ten by under 100."}, "notes": ["BoltzTraP2 interpolated the bands from 71 k-points that symmetry leaves distinct, and misses further points near the edges by about 1 meV.", "Each mass is that of one parabolic band with as many holes and the same conductivity or Seebeck coefficient.", "While one sign of carrier conducts, the coefficient depends on how the relaxation time changes with energy, and not on its length. The second set of values has scattering in proportion to the density of states, which in doped crystals missed measurements by more, nearly always falling short, and sometimes had the wrong sign.", "Doping only moves the Fermi level in the static crystal's bands, which is crude at 10²¹ per cm³. Phonon drag and polarons are left out, and whether the crystal can be so doped or so heated isn't calculated.", "The remaining notes are on the crystal's structure and ground state.", "Without spin–orbit coupling, a narrow gap in r²SCAN+rVV10 of a compound of Sb, Te, Hg or Tl can be too wide as well as too narrow.", "With spin–orbit coupling a gap in r²SCAN+rVV10 is usually too narrow, so it needn't be nearer the real one than the gap without."], "caution": "Some of these results are doubtful; see the notes after them.", "values": {"net_doping_per_cm3": [1e+18, 1e+19, 1e+20, 1e+21], "seebeck_coefficient_microvolt_per_K": {"300 K": [468, 274, 108, 32], "600 K": [564, 367, 182, 64], "900 K": [607, 426, 236, 95]}, "seebeck_coefficient_with_scattering_by_density_of_states_microvolt_per_K": {"300 K": [414, 223, 70, 11], "600 K": [505, 310, 130, 23], "900 K": [250, 358, 174, 39]}, "conductivity_over_relaxation_time_1e18_per_ohm_m_s": {"300 K": [0.051, 0.51, 4.8, 38], "600 K": [0.048, 0.47, 4.6, 37], "900 K": [0.045, 0.44, 4.3, 36]}, "undoped_seebeck_coefficient_microvolt_per_K": {"600 K": -553, "900 K": -362}, "undoped_seebeck_coefficient_with_scattering_by_density_of_states_microvolt_per_K": {"600 K": -792, "900 K": -525}, "undoped_conductivity_over_relaxation_time_1e18_per_ohm_m_s": {"600 K": 0.00033, "900 K": 0.013}, "undoped_carriers_of_each_sign_per_cm3": {"600 K": 1100000000000000.0, "900 K": 4.6e+16}, "fermi_level_below_the_valence_band_top_eV": {"300 K": [-0.08, -0.01, 0.08, 0.36], "600 K": [-0.21, -0.09, 0.06, 0.35], "900 K": [-0.37, -0.19, 0.01, 0.33]}, "conductivity_mass_in_electron_masses": {"300 K": [0.55, 0.56, 0.59, 0.75], "600 K": [0.59, 0.6, 0.62, 0.76], "900 K": [0.63, 0.64, 0.65, 0.77]}, "seebeck_mass_in_electron_masses": {"300 K": [0.82, 0.83, 0.85, 1.1], "600 K": [0.86, 0.86, 0.89, 1.1], "900 K": [0.91, 0.92, 0.94, 1.1]}, "highest_power_factor_over_relaxation_time_1e10_W_per_m_K2_s": {"300 K": 5.7, "600 K": 16, "900 K": 33}, "doping_at_that_power_factor_per_cm3": {"300 K": 7e+19, "600 K": 2e+20, "900 K": 1e+21}, "seebeck_coefficient_at_that_power_factor_microvolt_per_K": {"300 K": 129, "600 K": 127, "900 K": 95}, "with_a_coefficient_of_at_least_100_microvolt_per_K": {"highest_power_factor_over_relaxation_time_1e10_W_per_m_K2_s": {"900 K": 33}, "doping_at_that_power_factor_per_cm3": {"900 K": 9e+20}, "seebeck_coefficient_at_that_power_factor_microvolt_per_K": {"900 K": 101}}, "gap_of_these_bands_eV": 0.96}, "structure": {"cell": {"a": 6.52}, "sites": [["Cd", "4a", 0, 0, 0], ["Te", "4c", 0.25, 0.25, 0.25]], "relaxed_in": "r²SCAN+rVV10", "starting_structure": "a measured one from the Crystallography Open Database"}, "ground_state": {"method": "r²SCAN+rVV10", "program": "dft", "energy_above_hull_meV_per_atom": 0, "magnetic_order": "none"}, "notes_on_the_results": {"notes": ["The undoped crystal's own electrons and holes change the coefficient by 10 μV/K or more up to 10¹⁸ per cm³ at 900 K, and the second set's often at heavier doping and lower temperature too. Those values hang on the gap, and on giving electrons and holes the same relaxation time. r²SCAN usually makes a gap too narrow. HSE06 gives these bands a gap of 1.28 eV.", "The bands have a gap of 0.96 eV, against a gap of 1.22 eV without spin–orbit coupling.", "Within 0.3 eV of their top, the valence bands have maxima at Γ (one valley, shared by 2 bands).", "The undoped values hang on the gap, and the coefficient above all on the assumption that electrons and holes have the same relaxation time. At 600 and 900 K they hold only for a perfect crystal, since a real one's defects can outnumber so few carriers. At 600 K the coefficient can be tens of μV/K off, since the sums count no state over 18 kT from the Fermi level. At 300 K the gap is too wide for the sums to give them.", "The highest power factor is sought among the dopings of 10¹⁷ to 10²¹ per cm³ that give the coefficient the carriers' own sign, and leave the Fermi level within 0.5 eV of the gap. At 900 K it is still rising at one of those limits. At 900 K its coefficient is under 100 μV/K in size, so the carriers' own conduction of heat would leave a poor thermoelectric."]}, "run_times": {"this_property": ["r²SCAN single point, 2 runs (2 atoms): 2 s (5×5×5 k-mesh) and 6 s (8×8×8 k-mesh) on 4 vCPUs (Intel Xeon).", "r²SCAN single point with band energies, 2 runs (2 atoms, 5×5×5 k-mesh): 2 s (bands at 2 k-points) and 3 s (bands at 47 k-points) on 4 vCPUs (Intel Xeon).", "r²SCAN+SOC single point with band energies, 4 runs (2 atoms, 5×5×5 k-mesh): from 7 s (bands at 16 k-points) to 10 s (bands at 44 k-points) on 4 vCPUs (AMD EPYC), summing to 32 s.", "BoltzTraP2, band interpolation and Boltzmann transport (2 atoms, 8 bands, 71 irreducible k-points): 11 s on 4 vCPUs (AMD EPYC).", "BoltzTraP2, band interpolation and search for valleys (2 atoms, 8 bands, 71 irreducible k-points): 12 s on 4 vCPUs (AMD EPYC).", "Together these used 4.5 vCPU-minutes."]}}